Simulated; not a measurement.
{"formula": "Hf2RhAl3", "space_group": "R-3m", "property": "Bader charges", "method": {"name": "r²SCAN, with Bader's analysis of the density", "program": "our DFT code", "known_error": "In our tests on over 100 crystals, our DFT code's and VASP's mean charges of an element differed by 0.01 e in the median, and by about 0.3 e at most, in perchlorates, where our DFT code's match a calculation with all the electrons."}, "notes": ["A Bader charge is not an oxidation state: in a salt it's usually smaller, and in an alloy it also counts how the atoms share the space.", "Our own script averages the atoms' charges, and gives any maximum of the density on a bond between two like atoms of a non-metal or metalloid to those atoms.", "Electrons between the atoms, as in an electride, count as an atom's unless the density has a maximum there.", "The values leave out spin–orbit coupling."], "structure": {"cell": {"a": 5.251, "c": 12.546}, "sites": [["Hf", "6c", 0, 0, 0.3724], ["Rh", "3a", 0, 0, 0], ["Al", "9d", 0.5, 0, 0.5]], "relaxed_in": "r²SCAN", "starting_structure": "a calculated one, made by putting other elements into a structure from the Materials Project or the Crystallography Open Database and relaxing it with the learned potential PET-OMat"}, "values": {"mean_charges_e": {"Hf": 1.18, "Rh": -3.41, "Al": 0.35}, "mean_basin_volumes_Å3": {"Hf": 16.1, "Rh": 28.3, "Al": 13.1}}, "ground_state": {"method": "r²SCAN", "program": "our DFT code", "energy_above_hull_meV_per_atom": 0, "magnetic_order": "none"}, "run_times": {"this_property": ["Our DFT code, r²SCAN single point with Bader charges (6 atoms, 1,024 k-points): 26 s on 4 vCPUs (AMD EPYC)."]}}